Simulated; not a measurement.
{"formula": "K3EuSi3O8(OH)2", "space_group": "Pnma", "property": "band gap", "method": {"name": "HSE06, without phonons or spin–orbit coupling", "program": "dft", "known_error": "We have no test on trivalent europium, whose empty 4f level may set the gap, and in our tests on three chalcogenides of divalent europium, whose gaps start from 4f levels, HSE06 was 1 to 1.5 eV narrower than the measured gap."}, "notes": ["The least direct gap is taken within one spin.", "HSE06 with spin–orbit coupling isn't set up here for magnets.", "Spin–orbit coupling, which is left out, splits a partly filled f shell, and may change this gap markedly.", "Coordinates of k are in the reciprocal axes of the conventional cell.", "The remaining notes are on the crystal's structure and ground state.", "r²SCAN puts Eu's filled 4f levels too high, which narrows the gap of a compound of divalent Eu or closes it, and its volume can be 5% too small. It also binds trivalent Eu too weakly, by about 0.6 eV for each Eu atom beyond its usual error, in our test against measurement.", "r²SCAN can choose the wrong magnetic order, or give one to a crystal that really has none."], "caution": "The crystal's structure or ground state is in some doubt; see the notes after the results.", "structure": {"cell": {"a": 13.238, "b": 13.584, "c": 5.932}, "sites": [["K", "4c", 0.1259, 0.25, 0.0723], ["K", "8d", 0.1368, 0.0184, 0.4165], ["Eu", "4c", 0.4574, 0.25, 0.9202], ["H", "8d", 0.0733, 0.0619, 0.8902], ["Si", "4c", 0.2486, 0.25, 0.5743], ["Si", "8d", 0.0982, 0.6006, 0.9155], ["O", "4c", 0.1283, 0.25, 0.5583], ["O", "4c", 0.2925, 0.25, 0.8253], ["O", "8d", 0.0317, 0.6274, 0.1357], ["O", "8d", 0.0411, 0.6246, 0.6835], ["O", "8d", 0.1324, 0.0178, 0.9185], ["O", "8d", 0.2102, 0.6536, 0.9295]], "relaxed_in": "r²SCAN", "starting_structure": "a calculated one from the Materials Project"}, "values": {"band_gap_eV": 4.09, "gap_type": "indirect", "valence_top_at": "Γ", "conduction_bottom_at": "zone-boundary point k = (0, 0, 0.5)", "least_direct_gap_eV": 4.13, "least_direct_gap_at": "Γ", "band_gap_with_spin_orbit_eV": null}, "ground_state": {"method": "r²SCAN", "program": "dft", "energy_above_hull_meV_per_atom": 0, "band_gap_eV": 0.79, "magnetic_order": "ferromagnetic", "kind_of_order_is_decided_in_this_method": false}, "notes_on_the_results": {"notes": ["Both edges belong to the majority spin.", "The remaining notes are on the crystal's structure and ground state.", "Its Eu has a moment of about 6 μB, which marks it as trivalent, or nearly so. The real trivalent ion has no moment in its ground state, since its orbital moment, which is left out here, cancels its spin. r²SCAN also puts its one empty majority-spin 4f level at or just above the Fermi level, which closes any real gap or makes it far too narrow.", "The magnetic order is undecided, since the lowest states are too close to rank with confidence."]}, "run_times": {"this_property": ["HSE06 single point with band energies (76 atoms, 6 k-points, bands at 6 k-points, spin-polarised): 2.5 min on 32 vCPUs (AMD EPYC)."]}}